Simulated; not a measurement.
{"formula": "La6Sn2SbSe3", "space_group": "C2/m", "property": "Mössbauer parameters", "of": {"nucleus": "121Sb"}, "method": {"name": "r²SCAN+rVV10", "program": "dft", "known_error": "In our tests its isomer shifts missed 16 measured ones by 0.5 mm/s on average, and its quadrupole couplings missed 83 measured ones of various elements, three of them Sb's, by 10% in the median."}, "notes": ["The parameters are for atoms at rest. Velocities are for the γ ray of 37.13 keV. The coupling is eQVzz, for the ground level's tabulated quadrupole moment Q of −543 mb (Stone, IAEA, INDC(NDS)-0833, 2021).", "The isomer shift is against InSb, from the density at the nucleus by a straight line that is fitted to the measured shifts of 16 sites. In our tests that line put InSb itself at +0.47 mm/s, and not at zero. How well it ranks similar crystals hasn't been tested.", "Spin–orbit coupling is left out, which can move the gradients at and beside Sn and Sb. In our tests it moved some heavy elements' by next to nothing, and Bi's in Bi₂Se₃ by over half."], "values": {"sites": {"Sb": {"isomer_shift_mm_per_s": 1.16, "quadrupole_coupling_mm_per_s": -1.17, "Vzz_1e21_V_per_m2": 2.66, "asymmetry": 0.49, "Vzz_axis": "at 54° to its shortest bond (to La)"}}}, "structure": {"cell": {"a": 19.483, "b": 4.5, "c": 8.933, "beta": 102.53}, "sites": [["La", "4i", 0.1656, 0, 0.5863], ["La", "4i", 0.1687, 0, 0.0814], ["La", "4i", 0.4997, 0, 0.255], ["Sn", "4i", 0.3338, 0, 0.668], ["Sb", "2a", 0, 0, 0], ["Se", "2c", 0, 0, 0.5], ["Se", "4i", 0.3343, 0, 0.1664]], "relaxed_in": "r²SCAN+rVV10", "starting_structure": "a calculated one from the Alexandria database"}, "ground_state": {"method": "r²SCAN+rVV10", "program": "dft", "energy_above_hull_meV_per_atom": 22, "magnetic_order": "none"}, "notes_on_the_results": {"notes": ["By Löwdin's projections, Sb's valence shell holds 1.52 s and 3.87 p electrons, of which the p orbital along the axis of Vzz holds 1.30 electrons, and the two across it 1.29 each on average. These counts move charge from anions to cations, so they compare only between sites with like neighbours, and to about 0.03 electron. In our tests an imbalance of under 0.2 electron followed the gradient poorly. In a few test crystals an s electron was worth about −19 mm/s of shift, and a p electron +1."]}, "run_times": {"this_property": ["r²SCAN+rVV10 single point with electric field gradients, 2 runs (12 atoms): 23 s (270 k-points) and 43 s (588 k-points) on 16 vCPUs (AMD EPYC).", "r²SCAN+rVV10 single point (12 atoms, 270 k-points): 33 s on 16 vCPUs (AMD EPYC).", "Together these used 26 vCPU-minutes."]}}